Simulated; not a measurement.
{"formula": "Cs2CeAs2O6", "space_group": "C2/m", "property": "orbital make-up of the electronic states", "method": {"name": "r²SCAN+rVV10, with Löwdin's projections of the states", "program": "our DFT code", "known_error": "In our tests on 61 crystals, our DFT code and VASP agreed within 0.05 eV on a centre and 1 point on a share nine times in ten, but another choice of orbitals often changes a share by 10 to 60% of itself, and typically moves a centre by 0.1 eV, or by 0.3 for an early metal's d and 0.7 for a metal's p."}, "notes": ["Our DFT code projects the states on free atoms' orbitals, made orthogonal by Löwdin's method, and our own script averages over energy, so counts and shares are approximate.", "A shell's centre is the mean energy of the middle 80% of its filled states, over all its element's atoms, and its marks are the means around their 10% and 90% points. Its count includes its share of the bonds, so a formally empty shell has one too.", "What a shell has below the lowest energy that is counted, as in the 2s bands of N, O and F, is left out, so its count can be short.", "Energies are from the valence-band top, and states are counted down to −12 eV, or −17 for Cs 5p and As 4s. A shell may have gaps between its marks, so its centre is a mean and needn't be a level. Weight in a distant band can pull a mark far out, and the centre too.", "The shares of the highest filled and the lowest empty state are means over any states that are degenerate with them. Those within 0.3 eV can differ, since a flatter band nearby can outweigh that state.", "The rest of the states lies in shells that aren't named, such as most elements' outer s, or in no orbital, as between the atoms. Most metals' empty p shells aren't projected on, so their neighbours' counts and shares take in part of that weight.", "The empty d shell of Cs isn't projected on, so the other atoms' shares take in part of that weight.", "The d shell of Ce is wide enough to take in part of the neighbours' states, so its weight in the filled states can be too high.", "These states are calculated without spin–orbit coupling, which would split Ce 4f and Cs 5p.", "The remaining notes are on the crystal's structure and ground state.", "The gap in r²SCAN+rVV10 is typically 20 to 30% too narrow, by our tests."], "structure": {"cell": {"a": 10.564, "b": 6.07, "c": 8.941, "beta": 127.65}, "sites": [["Cs", "4i", 0.2091, 0, 0.7548], ["Ce", "2a", 0, 0, 0], ["As", "4i", 0.4774, 0, 0.2785], ["O", "4i", 0.269, 0, 0.1614], ["O", "8j", 0.004, 0.2737, 0.8324]], "relaxed_in": "r²SCAN+rVV10", "starting_structure": "a calculated one from the Alexandria database"}, "values": {"filled_shells": {"Cs 5p": {"electrons_per_atom": 5.9, "centre_eV": -7.4, "lower_mark_eV": -7.7, "upper_mark_eV": -6.1}, "Ce 5d": {"electrons_per_atom": 1.5, "centre_eV": -3.59, "lower_mark_eV": -7.5, "upper_mark_eV": -1.3}, "Ce 4f": {"electrons_per_atom": 0.9, "centre_eV": -1.81, "lower_mark_eV": -4.3, "upper_mark_eV": -0.2}, "As 4s": {"electrons_per_atom": 1.2, "centre_eV": -7.08, "lower_mark_eV": -10.5, "upper_mark_eV": -0.3}, "As 4p": {"electrons_per_atom": 1.8, "centre_eV": -3.67, "lower_mark_eV": -5.9, "upper_mark_eV": -0.4}, "O 2p": {"electrons_per_atom": 4.9, "centre_eV": -2.65, "lower_mark_eV": -5.8, "upper_mark_eV": -1.1}}, "shares_within_0.3_eV_of_the_valence_band_top_percent": {"O 2p": 47, "As 4p": 18, "As 4s": 17, "Ce 4f": 10, "Ce 5d": 3, "the rest": 6}, "shares_within_0.3_eV_of_the_conduction_band_bottom_percent": {"Ce 4f": 96, "O 2p": 3, "the rest": 1}, "shares_of_the_highest_filled_state_percent": {"O 2p": 44, "As 4p": 19, "As 4s": 16, "Ce 4f": 16, "the rest": 5}, "shares_of_the_lowest_empty_state_percent": {"Ce 4f": 100}}, "ground_state": {"method": "r²SCAN+rVV10", "program": "our DFT code", "energy_above_hull_meV_per_atom": 55, "magnetic_order": "none"}, "notes_on_the_results": {"notes": ["The highest energy at which Cs 5p holds most of the states is −7.07 eV, and the next band begins 1.70 eV above that."]}, "run_times": {"this_property": ["Our DFT code, r²SCAN+rVV10 single point with density of states (11 atoms, 5×5×5 k-mesh, 11×11×11 k-mesh for the density of states): 49 s on 16 vCPUs (Intel Xeon)."]}}